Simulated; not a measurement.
{"formula": "CaBr2·6H2O", "space_group": "P321", "property": "point defect", "of": {"defect": "Tm on Ca's site"}, "method": {"name": "r²SCAN+rVV10 supercell at one k-point, searched from several starting structures in PBEsol, corrected for its size, and set against HSE06's band edges, with the 4f electrons of Tm held in the core, as many as Tm³⁺ has", "program": "VASP 6.6.1, with our DFT code for the band edges and the permittivity, and pydefect 0.10.1 for the correction", "known_error": "This sort of defect wasn't checked systematically, but donors' levels deeper than 0.1 eV were 0.4 eV from measured ones on average, and anion vacancies' 0.6 eV; any level at which the 4f shell of Tm gains or loses an electron is missing, and so is any charge that needs one; formation energies were 0.5 eV off for Schottky and Frenkel pairs, nearly all in halides, and a like calculation of neutral oxygen vacancies was 0.8 eV off."}, "notes": ["Charges from +1 to −1 were calculated, in a supercell of 126 atoms whose images lie 11.2 Å apart. There, at one mean-value k-point, away from Γ, VASP relaxed eleven defect structures with PBEsol, and then, with r²SCAN+rVV10, the best at each charge that the defect held. A relaxation stops, often at its first step in the second functional, once it is predicted to gain under 4 meV more in the first or 8 meV in the second, and that gain is counted. One that runs out of steps may have up to 50 meV left. The size correction (after Kumagai and Oba) uses a static permittivity of 5.4 to 9.3 by axis.", "The competing phases have Tm only as trivalent, so a real phase with another valence could raise the defect's least cost.", "This Tm has its usual valence at a charge of +1, so at −1 the last electrons may be trapped on the host's atoms beside it. Only the nearest neighbours are listed, so longer bonds may be left out. HSE06 often makes so wide a gap too narrow, by a few tenths of an eV or, in the widest, by over 2 eV, so levels may lie further from one edge or both than is given, and one just inside the true gap may be missed. The edges' error also passes into the formation energies of charged states, and of those with a shallow or localised carrier.", "The remaining notes are on the crystal's structure and ground state.", "The gap in r²SCAN+rVV10 is typically 20 to 30% too narrow, by our tests."], "values": {"host_band_gap_eV": 5.37, "stable_charges": [1, -1], "transition_levels": [{"charges": "+1/-1", "above_valence_band_eV": 3.42, "below_conduction_band_eV": 1.95}], "formation_energy_with_fermi_level_at_valence_band_top_eV": {"+1": -1.04, "-1": 5.79}, "formation_energy_with_fermi_level_in_mid_gap_eV": 1.65, "growth_for_these_energies": {"favours_the_defect": "most", "chemical_potentials_from_elements_at_0_K_eV": {"Tm": -7.83, "Ca": -5.43}, "in_equilibrium_with": ["Br₂ gas at 1000 K and 1 bar", "H₂ gas at 1000 K and 1 bar", "solid H₂O from the Materials Project", "solid Tm(OH)₃ from the Materials Project"]}}, "structure": {"cell": {"a": 8.053, "c": 3.903}, "sites": [["Ca", "1a", 0, 0, 0], ["O", "3e", 0.3015, 0, 0], ["O", "3f", 0.7952, 0, 0.5], ["H", "6g", 0.0968, 0.4229, 0.0984], ["H", "6g", 0.1097, 0.7759, 0.5286], ["Br", "2d", "1/3", "2/3", 0.4447]], "relaxed_in": "r²SCAN+rVV10", "starting_structure": "a measured one from the Crystallography Open Database"}, "ground_state": {"method": "r²SCAN+rVV10", "program": "our DFT code", "energy_above_hull_meV_per_atom": 0, "magnetic_order": "none"}, "notes_on_the_results": {"notes": ["Aligned by the mean electrostatic potential, HSE06's valence-band top lies 0.44 eV below r²SCAN+rVV10's, and its conduction-band bottom 0.38 eV above r²SCAN+rVV10's, whose gap is 4.54 eV with the supercell's settings. Unless it is said below, a deep level stays put while those edges move, so its depth changes by that edge's shift.", "The level (+1/−1) takes more than one electron at once (negative U), and there the charge 0 lies 1.81 eV higher by a hydrogen-like estimate.", "At a charge of +1, it has 9 O at 2.34 to 2.43 Å, where Ca had 9 O at 2.43 to 2.56 Å. At a charge of −1, it has 8 O at 2.12 to 2.67 Å, where Ca had 9 O at 2.43 to 2.56 Å (of which 1 O is now 3.71 Å away), and lies 0.4 Å off the site, and 2 H atoms have moved 2.0 to 2.1 Å off their sites.", "The 4f electrons of Tm are held in the core, so any band edge, level or trapping that they would bring is left out. At a charge of −1 each of the search's usual starting structures that settled in PBEsol left the extra electrons in its conduction band, which lies too low, or just below it, in an orbital that reaches far from the defect. In the perfect supercell, the best of nine other k-points puts the lowest empty level 0.64 eV higher than the usual one does. So four distorted starting structures were relaxed again at that k-point, whose total energies can't be set against the usual one's. At least one such relaxation didn't settle, and is left out. The lowest structure that kept those electrons localised was relaxed in r²SCAN+rVV10 at the usual k-point, and kept them there too. In that structure two of the host's protons have left their O atoms and taken both electrons, and are now an H₂ molecule, 0.74 Å long. So the charge of −1 sets in at the Fermi level at which the host is chemically reduced beside the defect, and not at that of an orbital in the gap. The change of zero-point energy is left out, and no barrier was calculated, so the unreacted donor may persist.", "Where this defect's charge is −1, an atom has left its site, or a carrier lies some way off, so the defect has no clear centre. The size correction's point charge is then put at whichever of several places, among the defect's parts, makes the correction largest. One point charge describes so extended a defect only roughly, so that energy and its levels are less sure.", "Br₂, H₂ and O₂ are taken as no richer than at 1000 K and 1 bar, and all else is at 0 K. With the Fermi level less than 1.04 eV above the valence-band top its energy is below zero, so it would form until it had pushed the Fermi level back.", "The remaining notes are on the crystal's structure and ground state.", "Its volume ends 5% smaller than in the measured structure from which it began. The calculation leaves out thermal and zero-point expansion."]}, "run_times": {"this_property": ["Our DFT code, r²SCAN single point, 2 runs (21 atoms): 8 s (45 k-points) and 10 s (250 k-points) on 4 vCPUs (AMD EPYC).", "Our DFT code, r²SCAN single point with band energies (21 atoms, 45 k-points, bands at 71 k-points): 7 s on 16 vCPUs (AMD EPYC).", "Our DFT code, r²SCAN single point with band energies (21 atoms, 45 k-points, bands at 4 k-points): 9 s on 4 vCPUs (AMD EPYC).", "Our DFT code, HSE06 single point (21 atoms, 36 k-points): 20 s on 16 vCPUs (Intel Xeon).", "Our DFT code, r²SCAN single point with band energies (21 atoms, 128 k-points, bands at 4 k-points): 12 s on 4 vCPUs (AMD EPYC).", "Our DFT code, r²SCAN DFPT Γ-point phonons, permittivity and Born charges with their ground state (21 atoms, 45 k-points, further k-points of its own for the field's response): 29 s on 16 vCPUs (AMD EPYC).", "pydefect, finite-size charge corrections, 12 runs: 2 to 4 s each on 4 vCPUs, summing to 37 s.", "Its runs, timed or not, include those on the perfect crystal, and any on an element, but not those behind its hull of competing phases."]}}